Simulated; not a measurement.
{"formula": "C12H16Cl4N2O6Pt", "space_group": "P-1", "property": "effective masses", "method": {"name": "r²SCAN+rVV10 without spin–orbit coupling or phonons, as the bare bands' conductivity masses, averaged over each edge's carriers at 300 K", "program": "The DFT code and BoltzTraP2 26.3.1"}, "notes": ["A carrier's mass is the harmonic mean over directions.", "The distance to the next band is the least at one k-point, among the states within 0.1 eV of the edge.", "A density-of-states mass gives the effective density of states at 300 K, and can lie under the conductivity mass where a band isn't parabolic.", "Spin–orbit coupling on its heavy atoms can change the masses markedly.", "Values are capped at 50 mₑ. A heavier mass is only rough, and the interpolation's noise can make it far too light.", "Coordinates of k are in the reciprocal axes of the conventional cell.", "The remaining notes are on the crystal's structure and ground state.", "With spin–orbit coupling a gap in r²SCAN+rVV10 is usually too narrow, so it needn't be nearer the real one than the gap without."], "caution": "Some of these results are doubtful; see the notes after them.", "values": {"electron_mass_mₑ": 2.7, "electron_masses_by_direction_mₑ": {"at 3° from [01−1]": 2.0, "at 19° from [1−1−1]": 2.4, "at 18° from [111]": 5.7}, "electron_density_of_states_mass_mₑ": 2.7, "effective_density_of_conduction_states_at_300_K_per_cm3": 1.1e+20, "conduction_bottom_at": "zone-boundary point k = (0, 0.5, −0.5)", "distance_to_the_next_conduction_band_eV": 0.33, "hole_mass_mₑ": "over 50", "hole_masses_by_direction_mₑ": {"at 3° from a": 38, "at 10° from the normal to the ac plane": "over 50", "at 7° from the normal to the ab plane": "over 50"}, "hole_density_of_states_mass_mₑ": 23, "effective_density_of_valence_states_at_300_K_per_cm3": 2.7e+21, "valence_top_at": "zone-boundary point k = (0.5, 0, 0.5)", "distance_to_the_next_valence_band_eV": 0.04}, "structure": {"cell": {"a": 6.902, "b": 8.415, "c": 8.721, "alpha": 86.2, "beta": 71.68, "gamma": 67.22}, "sites": [["N", "2i", 0.4519, 0.1724, 0.7872], ["H", "2i", 0.0428, 0.5508, 0.7943], ["H", "2i", 0.1737, 0.0477, 0.6028], ["H", "2i", 0.3118, 0.7279, 0.7107], ["H", "2i", 0.3538, 0.4075, 0.3749], ["H", "2i", 0.3818, 0.4137, 0.8831], ["H", "2i", 0.3466, 0.6874, 0.5293], ["H", "2i", 0.4098, 0.8809, 0.1753], ["H", "2i", 0.5121, 0.9319, 0.697], ["Pt", "1a", 0, 0, 0], ["C", "2i", 0.0884, 0.308, 0.6887], ["C", "2i", 0.1146, 0.6213, 0.3623], ["C", "2i", 0.1433, 0.414, 0.7691], ["C", "2i", 0.2178, 0.1322, 0.6614], ["C", "2i", 0.328, 0.3418, 0.8188], ["C", "2i", 0.4027, 0.0667, 0.7123], ["O", "2i", 0.1803, 0.7167, 0.4126], ["O", "2i", 0.2095, 0.4526, 0.3466], ["O", "2i", 0.4218, 0.6991, 0.6041], ["Cl", "2i", 0.1192, 0.1214, 0.1641], ["Cl", "2i", 0.2931, 0.7389, 0.9845]], "relaxed_in": "r²SCAN+rVV10", "starting_structure": "a measured one from the Crystallography Open Database"}, "ground_state": {"method": "r²SCAN+rVV10", "program": "dft", "energy_above_hull_meV_per_atom": 157, "magnetic_order": "none"}, "notes_on_the_results": {"notes": ["Holes, whose edge lies at the zone-boundary point k = (0.5, 0, 0.5): 37.7 mₑ at 3° from a, 220 at 10° from the normal to the ac plane and 310 at 7° from the normal to the ab plane, with a harmonic mean of 87. Their density-of-states mass, with all bands and valleys, is 22.6 mₑ. At the edge's own wavevector, the next band lies 0.09 eV lower. Among the states within 0.1 eV of the edge, that vertical distance falls to about 0.04 eV.", "The remaining notes are on the crystal's structure and ground state.", "In our tests on crystals of molecules, so narrow a gap in r²SCAN+rVV10 was typically 25 to 40% narrower than HSE06's."], "on_the_method": {"known_error": "We have no test on crystals of molecules or on bands as narrow as its holes', whose masses depend strongly on the functional, and whose real carriers often hop as small polarons."}}, "run_times": {"this_property": ["r²SCAN+rVV10 single point with band energies, 5 runs (41 atoms, 24 k-points): from 17 s (bands at 27 k-points) to 46 s (bands at 320 k-points) on 16 vCPUs, summing to 2.1 min.", "BoltzTraP2, band interpolation and Boltzmann transport (41 atoms, 6 bands, 361 irreducible k-points): 5 s on 4 vCPUs (AMD EPYC).", "Together these used 34 vCPU-minutes."]}}